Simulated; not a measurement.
{"formula": "La4Bi2SeS", "space_group": "Imma", "property": "Bader charges", "method": {"name": "r²SCAN+rVV10, with Bader's analysis of the density", "program": "our DFT code", "known_error": "In our tests on over 100 crystals, our DFT code's and VASP's mean charges of an element differed by 0.01 e in the median, and by about 0.3 e at most, in perchlorates, where our DFT code's match a calculation with all the electrons."}, "notes": ["A Bader charge is not an oxidation state: in a salt it's usually smaller, and in an alloy it also counts how the atoms share the space.", "Our own script averages the atoms' charges, and gives any maximum of the density on a bond between two like atoms of a non-metal or metalloid to those atoms.", "Electrons between the atoms, as in an electride, count as an atom's unless the density has a maximum there.", "The values leave out spin–orbit coupling."], "structure": {"cell": {"a": 8.909, "b": 8.921, "c": 12.602}, "sites": [["La", "8h", 0, 0.0184, 0.744], ["La", "8i", 0.2377, 0.25, 0.5097], ["Bi", "4a", 0, 0, 0], ["Bi", "4c", 0.25, 0.25, 0.25], ["Se", "4b", 0, 0, 0.5], ["S", "4d", 0.25, 0.25, 0.75]], "relaxed_in": "r²SCAN+rVV10", "starting_structure": "a calculated one from the Alexandria database"}, "values": {"mean_charges_e": {"La": 1.55, "Bi": -1.57, "Se": -1.5, "S": -1.54}, "mean_basin_volumes_Å3": {"La": 24.3, "Bi": 44.3, "Se": 33.8, "S": 30.9}}, "ground_state": {"method": "r²SCAN+rVV10", "program": "our DFT code", "energy_above_hull_meV_per_atom": 44, "magnetic_order": "none"}, "run_times": {"this_property": ["Our DFT code, r²SCAN+rVV10 single point with Bader charges (16 atoms, 192 k-points): 22 s on 16 vCPUs (AMD EPYC)."]}}